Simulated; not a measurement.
{"series": "TaH3(Cp)* → TaH3* + (Cp)* (Cp is cyclopentadienyl, C5H5), on the clean faces of conductors", "what_changes": "the face", "about": "These values are gathered from the members' own records, and the series may have further members that aren't given here. A pair of members is compared in the methods that have both. The methods disagree on it if two put it in opposite orders, each by more than any stated margin, and it's otherwise too close to tell if one is within that margin. Signs are counted likewise. A percentage is null where the mean size is within the margin. Agreement between methods doesn't show that they're right.", "quantities": [{"quantity": "the reaction's energy, in eV", "methods_and_checks": ["Plane-wave PAW DFT. rev-vdW-DF2 made the structures and vibrations, from starts that learned potentials proposed, and r²SCAN+rVV10, optB88-vdW and RPBE are single points on those structures. optB88-vdW is close kin to rev-vdW-DF2, so their agreement shows little, and RPBE has no dispersion, so it binds large fragments too weakly. A star marks what is adsorbed. Each fragment is alone in its cell on a clean face, where a film that grows is crowded and rough. Energies are electronic, with no zero-point energy unless they say so. Against 9 binding energies of H, O and small molecules on Ru, Rh and Ir, derived from measurements, the mean absolute error was 0.33 eV (29% of the mean size) in rev-vdW-DF2, 0.49 (43%) in r²SCAN+rVV10, 0.33 (29%) in optB88-vdW and 0.29 (25%) in RPBE. In rev-vdW-DF2, all of them were too strong. RPBE's error is mostly that of NH₃ and two alkanes, which it binds too weakly or not at all. In rev-vdW-DF2, 7 differences between them of over 0.2 eV (0.61 on average) were 25% off, and 100% had the right sign. So rev-vdW-DF2 missed our pass mark (0.2 eV and 25%, with differences under 50% off and 85% right in sign). Trends between faces are barely tested. No measured case had a halogen, a precursor or a large ligand, or was on Mo or a compound. In all 26 whole reactions that were checked against tabulated enthalpies (of metal halides, carbonyls and RuO₄), all four methods put the way from the gaseous precursor to the film too far uphill, by a mean 1.6 to 1.9 eV a molecule (47% to 57% of the mean size). Their spread doesn't show this error, and how it's shared among the steps is unknown."], "members": [{"member": "TaSi₂(10-12)", "note": "TaH3(Cp)* moves an atom of the slab by 1.56 Å, so it doesn't simply lie on the face as that was cut. TaH3* moves an atom of the slab by 1.37 Å, so it doesn't simply lie on the face as that was cut.", "rev-vdW-DF2": 1.46, "r²SCAN+rVV10": 1.52, "optB88-vdW": 1.39, "RPBE": 1.49}, {"member": "ε-TaN(10-11)", "rev-vdW-DF2": 0.84, "r²SCAN+rVV10": 0.7, "optB88-vdW": 0.84, "RPBE": 1.35}], "agreement": {"margin": 0.05, "all methods but RPBE": {"on_each_member's_sign": {"agree": 2, "disagree": 0}, "on_each_pair's_order": {"agree": 1, "disagree": 0}}, "all methods": {"on_each_member's_sign": {"agree": 2, "disagree": 0}, "on_each_pair's_order": {"agree": 1, "disagree": 0}}, "r²SCAN+rVV10 against rev-vdW-DF2": {"on_each_member's_sign": {"agree": 2, "disagree": 0}, "on_each_pair's_order": {"agree": 1, "disagree": 0}, "mean_difference": -0.04, "mean_absolute_difference_as_percent_of_the_mean_size": 8.7, "mean_absolute_difference_in_changes_between_members_as_percent_of_their_mean_size": 32.3}, "optB88-vdW against rev-vdW-DF2": {"on_each_member's_sign": {"agree": 2, "disagree": 0}, "on_each_pair's_order": {"agree": 1, "disagree": 0}, "mean_difference": -0.035, "mean_absolute_difference_as_percent_of_the_mean_size": 3.0, "mean_absolute_difference_in_changes_between_members_as_percent_of_their_mean_size": 11.3}, "RPBE against rev-vdW-DF2": {"on_each_member's_sign": {"agree": 2, "disagree": 0}, "on_each_pair's_order": {"agree": 1, "disagree": 0}, "mean_difference": 0.27, "mean_absolute_difference_as_percent_of_the_mean_size": 23.5, "mean_absolute_difference_in_changes_between_members_as_percent_of_their_mean_size": 77.4}}}, {"quantity": "the barrier, as the rise from the reactants to the highest of them, the top and the products, in eV", "methods_and_checks": ["Plane-wave PAW DFT. rev-vdW-DF2 made the structures and vibrations, from starts that learned potentials proposed, and r²SCAN+rVV10, optB88-vdW and RPBE are single points on those structures. optB88-vdW is close kin to rev-vdW-DF2, so their agreement shows little, and RPBE has no dispersion, so it binds large fragments too weakly. A star marks what is adsorbed. Each fragment is alone in its cell on a clean face, where a film that grows is crowded and rough. Energies are electronic, with no zero-point energy unless they say so. Against 15 barriers of small molecules on Ru, Rh, Ir and NiAl, derived from measurements (three are those of functionals that match molecular beams, one of them RPBE), the mean absolute error was 0.41 eV (46% of the mean size) in rev-vdW-DF2, 0.50 (55%) in r²SCAN+rVV10, 0.35 (39%) in optB88-vdW and 0.16 (18%) in RPBE. On average rev-vdW-DF2 put the 7 from the gas 0.56 eV (77%) too low, the 5 splittings on the surface 0.29 eV (31%) too low and the 3 recombinations 0.28 eV (22%) too high. In rev-vdW-DF2, 29 differences between them of over 0.2 eV (0.87 on average) were 58% off, and 86% had the right sign. So rev-vdW-DF2 missed our pass mark (0.2 eV and 25%, with differences under 50% off and 85% right in sign). RPBE met it. Trends between faces are barely tested. No measured case had a halogen, a precursor or a large ligand, or was on Mo or a silicide. In all 26 whole reactions that were checked against tabulated enthalpies (of metal halides, carbonyls and RuO₄), all four methods put the way from the gaseous precursor to the film too far uphill, by a mean 1.6 to 1.9 eV a molecule (47% to 57% of the mean size). Their spread doesn't show this error, and how it's shared among the steps is unknown."], "members": [{"member": "TaSi₂(10-12)", "note": "TaH3(Cp)* moves an atom of the slab by 1.56 Å, so it doesn't simply lie on the face as that was cut. TaH3* moves an atom of the slab by 1.37 Å, so it doesn't simply lie on the face as that was cut. ", "rev-vdW-DF2": 2.5, "r²SCAN+rVV10": 2.82, "optB88-vdW": 2.42, "RPBE": 2.68}, {"member": "ε-TaN(10-11)", "rev-vdW-DF2": 1.83, "r²SCAN+rVV10": 1.91, "optB88-vdW": 1.77, "RPBE": 2.11}], "agreement": {"margin": 0.05, "all methods but RPBE": {"on_each_member's_sign": {"agree": 2, "disagree": 0}, "on_each_pair's_order": {"agree": 1, "disagree": 0}}, "all methods": {"on_each_member's_sign": {"agree": 2, "disagree": 0}, "on_each_pair's_order": {"agree": 1, "disagree": 0}}, "r²SCAN+rVV10 against rev-vdW-DF2": {"on_each_member's_sign": {"agree": 2, "disagree": 0}, "on_each_pair's_order": {"agree": 1, "disagree": 0}, "mean_difference": 0.2, "mean_absolute_difference_as_percent_of_the_mean_size": 9.2, "mean_absolute_difference_in_changes_between_members_as_percent_of_their_mean_size": 35.8}, "optB88-vdW against rev-vdW-DF2": {"on_each_member's_sign": {"agree": 2, "disagree": 0}, "on_each_pair's_order": {"agree": 1, "disagree": 0}, "mean_difference": -0.07, "mean_absolute_difference_as_percent_of_the_mean_size": 3.2, "mean_absolute_difference_in_changes_between_members_as_percent_of_their_mean_size": 3.0}, "RPBE against rev-vdW-DF2": {"on_each_member's_sign": {"agree": 2, "disagree": 0}, "on_each_pair's_order": {"agree": 1, "disagree": 0}, "mean_difference": 0.23, "mean_absolute_difference_as_percent_of_the_mean_size": 10.6, "mean_absolute_difference_in_changes_between_members_as_percent_of_their_mean_size": 14.9}}}]}